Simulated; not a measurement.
{"formula": "Ba3AgTa2O9", "space_group": "C2/m", "property": "band gap and magnetic moments under pressure", "method": {"name": "r²SCAN, from cells of slightly less and more volume with the shape and atoms relaxed, at 0 K", "program": "dft", "known_error": "In our tests of r²SCAN on nine mostly stiff crystals without moments, the gap's dE/d ln V was on average 1.0 eV from the measured one and its dE/dP 7 meV per GPa, though a soft crystal's error per GPa can be many times that, and those tests say nothing of a magnet's slopes."}, "notes": ["The slopes leave out spin–orbit coupling, which can change them.", "The remaining notes are on the crystal's structure and ground state.", "r²SCAN can choose the wrong magnetic order, or give one to a crystal that really has none."], "caution": "Some of these results are doubtful; see the notes after them.", "values": {"gap_slope_with_pressure_meV_per_GPa": 3.1, "gap_slope_with_log_volume_eV": -0.42, "least_direct_gap_slope_with_log_volume_eV": -0.21, "log_moment_slope_with_log_volume": -0.12, "hydrostatic_bulk_modulus_GPa": 138}, "structure": {"cell": {"a": 10.081, "b": 5.922, "c": 7.281, "beta": 92.61}, "sites": [["Ag", "2a", 0, 0, 0], ["Ba", "2c", 0, 0, 0.5], ["Ba", "4i", 0.3351, 0, 0.8398], ["Ta", "4i", 0.3296, 0, 0.3326], ["O", "2d", 0, 0.5, 0.5], ["O", "4f", 0.25, 0.25, 0.5], ["O", "4i", 0.1622, 0, 0.1908], ["O", "8j", 0.0992, 0.2676, 0.8145]], "relaxed_in": "r²SCAN", "starting_structure": "a calculated one from the Alexandria database"}, "ground_state": {"method": "r²SCAN", "program": "dft", "energy_above_hull_meV_per_atom": 22, "band_gap_eV": 0.53, "band_gap_with_spin_orbit_eV": 0.53, "magnetic_order": "antiferromagnetic"}, "notes_on_the_results": {"notes": ["With 2% less and more volume (steps of 0.02 in ln V), and the shape and atoms relaxed, in the same magnetic order, the pressure changes by +2.92 and −2.61 GPa, which is a bulk modulus of 138 GPa. Each 1% of volume changes a by 0.30%, b by 0.36% and c by 0.34%, and the angles too.", "The r²SCAN gap changes by +5 meV when squeezed and by −12 meV when stretched, so dE/d ln V is −0.42 eV and dE/dP is 3.1 meV per GPa. The two sides differ, so that slope is rough.", "The least direct gap changes by +1 meV when squeezed and by −7 meV when stretched, so its dE/d ln V is −0.21 eV and its dE/dP is 1.5 meV per GPa. The two sides differ, so that slope is rough.", "The integral of the spin density's size, which is 0.07 μB per atom, changes by +0.21% when squeezed and by −0.28% when stretched, so d ln m/d ln V is −0.12.", "In this method a strain lowers the structure's energy, so it is mechanically unstable, and these results are for it with its symmetry kept.", "A slope of under 1 eV in the volume is within the method's error, so even its sign is unsure.", "The remaining notes are on the crystal's structure and ground state.", "The crystal's relaxation began in space group P-3m1 with 15 atoms in the primitive cell, and didn't keep that symmetry.", "Without a U, the gap in r²SCAN of a compound with moments on an open d shell can be several times too narrow."]}, "run_times": {"this_property": ["r²SCAN relaxation in a fixed cell, 7 runs (30 atoms, 108 k-points, spin-polarised): from 37 s (3 steps) to 74 s (4 steps) on 16 vCPUs (AMD EPYC), summing to 6.8 min.", "r²SCAN single point with band energies, 3 runs (30 atoms, 108 k-points, bands at 54 k-points, spin-polarised): 41 to 45 s each on 16 vCPUs (AMD EPYC), summing to 2.2 min.", "Together these used 2.4 vCPU-hours."]}}